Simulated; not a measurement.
{"formula": "Pb4GdSb3O13", "space_group": "R3m", "property": "relaxed structure and formation energy", "method": {"name": "r²SCAN", "program": "dft", "known_error": "On oxides and halides in our tests, it missed measured formation enthalpies by 0.07 eV per atom and volumes by 1% on average. Its competing phases and elements may have used any of our builds. Put on one zero, their energies agreed within 0.13 meV per atom in nine of ten, but about one magnetic run in fifty ended in another state."}, "notes": ["A learned potential took the relaxation's first steps, and DFT finished it. No distortion of lower symmetry was looked for, except any that an order of spins or orbitals brings, so the crystal may be unstable against one.", "The values with spin–orbit coupling rest on a further run, with no atom moved and the spins started along c. All the others leave it out. In our tests on four compounds of Pb, formation energies lay 0.12 eV per atom below measured enthalpies on average without the coupling, and 0.03 below with it.", "The hull is built from a list of measured and predicted phases of these elements, in the same method. Most of those were relaxed by a learned potential and then loosely by DFT, which in a few left the potential's cell as it was.", "Without spin–orbit coupling, which lowers free atoms of Tl, Pb, Bi and Po, the cohesive energy is too high.", "A label such as Pb1 counts that element's sites, in the structure's order.", "Our list of phases has no other structure of this formula, so none was compared.", "The gap in r²SCAN is typically 20 to 30% too narrow, by our tests.", "With spin–orbit coupling a gap in r²SCAN is usually too narrow, so it needn't be nearer the real one than the gap without.", "r²SCAN can choose the wrong magnetic order, or give one to a crystal that really has none."], "caution": "Some of these results are doubtful; see the notes after them.", "values": {"formation_energy_eV_per_atom": -1.784, "energy_above_hull_meV_per_atom": 0, "cohesive_energy_eV_per_atom": 4.63, "band_gap_eV": 1.84, "gap_is_direct": false, "least_direct_gap_eV": 2.26, "density_g_per_cm3": 8.35, "volume_Å3_per_atom": 14.76, "magnetic_order": "ferromagnetic", "kind_of_order_is_decided_in_this_method": false, "net_moment_μB_per_formula_unit": 7.0, "formation_energy_with_spin_orbit_eV_per_atom": -1.719, "band_gap_with_spin_orbit_eV": 1.71, "dimensions_of_bonding": 3, "is_polar": true, "nearest_neighbours_Å": {"Sb–O": 1.94, "Gd–O": 2.26, "Pb–O": 2.28}, "neighbours": {"Pb1": "7 O (1 at 2.28 and 6 at 2.67 Å)", "Pb2": "7 O at 2.34 to 2.96 Å", "Gd": "6 O (3 at 2.26 and 3 at 2.30 Å) [GdO₆ octahedron, angles 84 to 97°]", "Sb": "6 O (1 at 1.94, 1 at 1.97 and 4 at 2.01 Å) [SbO₆ octahedron, angles 84 to 96°]", "O1": "4 Pb (1 at 2.28 and 3 at 2.34 Å)", "O2 and O5": "2 Sb at 2.01 Å (140 to 141° apart) and 2 Pb at 2.67 to 2.96 Å", "O3 and O4": "1 Sb at 1.94 to 1.97 Å, 1 Gd at 2.26 to 2.30 Å and 2 Pb at 2.55 to 2.64 Å"}, "shortest_distances_of_other_pairs_Å": {"Pb–Pb": 3.74, "Sb–Sb": 3.78, "Pb–Sb": 3.78, "Pb–Gd": 3.79, "Gd–Sb": 3.81}, "lowest_mixture_of_other_formulas": [{"formula": "Pb14Sb10O39", "space_group": "Amm2", "share_of_atoms": 0.8, "formation_energy_eV_per_atom": -1.483, "structure_is_by_analogy": true}, {"formula": "Gd3SbO7", "space_group": "Cmcm", "share_of_atoms": 0.175, "formation_energy_eV_per_atom": -3.157, "structure_is_from": "the Materials Project"}, {"formula": "PbO", "space_group": "P4/nmm", "share_of_atoms": 0.025, "formation_energy_eV_per_atom": -1.248, "structure_is_from": "the Materials Project"}], "energy_above_that_mixture_meV_per_atom": -15}, "structure": {"cell": {"a": 7.573, "c": 18.729}, "sites": [["Pb", "3a", 0, 0, 0], ["Pb", "9b", 0.1648, 0.8352, 0.83], ["Gd", "3a", 0, 0, 0.4983], ["Sb", "9b", 0.1672, 0.8328, 0.3317], ["O", "3a", 0, 0, 0.8781], ["O", "9b", 0.1309, 0.8691, 0.6789], ["O", "9b", 0.1512, 0.8488, 0.436], ["O", "9b", 0.1869, 0.8131, 0.2289], ["O", "9b", 0.2023, 0.7977, 0.9856]], "relaxed_in": "r²SCAN", "before_relaxation": {"source": "a guess, made by putting other elements into another crystal's structure, and relaxing or resizing it with learned potentials", "space_group": "R3m", "cell": {"a": 7.581, "c": 18.689}, "sites": [["Pb", "3a", 0, 0, 0], ["Pb", "9b", 0.1649, 0.8351, 0.8294], ["Gd", "3a", 0, 0, 0.499], ["Sb", "9b", 0.1671, 0.8329, 0.3324], ["O", "3a", 0, 0, 0.8777], ["O", "9b", 0.131, 0.869, 0.6799], ["O", "9b", 0.1519, 0.8481, 0.4372], ["O", "9b", 0.187, 0.813, 0.2295], ["O", "9b", 0.2023, 0.7977, 0.9873]]}}, "notes_on_the_results": {"notes": ["Through its 7 O, Pb1 shares edges with 3 Pb and 6 Sb, and corners with 3 Pb. Through its 7 O, Pb2 shares edges with 3 Pb, 2 Gd and 4 Sb, and corners with 3 Pb. Through its 6 O, Gd shares edges with 6 Pb, and corners with 6 Sb. Through its 6 O, Sb shares edges with 6 Pb, and corners with 2 Gd and 4 Sb (Sb–O–Sb 140 to 141°).", "The formation energy is relative to fcc Pb, ferromagnetic hcp Gd, rhombohedral Sb and O₂ molecules.", "The relaxed crystal is itself among the listed phases, one built by analogy with a form of Pb₄ScSb₃O₁₃.", "The magnetic order is undecided, since the lowest states are too close to rank with confidence. The spins lie 7.6 Å or more apart and hardly couple, so they would be paramagnetic at all but the lowest temperatures.", "The band gap is indirect, from the zone-boundary point k = (0, 0.5, 1) to Γ. Both edges of the gap belong to the majority spin. The least direct gap within one spin lies at Γ. Here k is in the reciprocal axes of the conventional cell."]}, "run_times": {"relaxation_and_ground_state": ["The learned potential PET-OMat, first guess at the structure, which DFT may not use (21 atoms): 8 s on 4 vCPUs (AMD EPYC).", "r²SCAN single point, 4 runs (spin-polarised): from 28 s (21 atoms, 3×3×3 k-mesh) to 45 s (42 atoms, 16 k-points, light settings) on 4 vCPUs (Intel Xeon), summing to 2.3 min.", "r²SCAN single point, 5 runs (spin-polarised): from 11 s (42 atoms, 16 k-points, light settings) to 67 s (42 atoms, 64 k-points) on 16 vCPUs, summing to 2.2 min.", "r²SCAN relaxation (21 atoms, 3×3×3 k-mesh, spin-polarised, 7 steps): 34 s on 16 vCPUs (Intel Xeon).", "r²SCAN single point with band energies, 2 runs (21 atoms, 128 k-points, spin-polarised): 24 s (bands at 9 k-points) and 29 s (bands at 32 k-points) on 16 vCPUs (Intel Xeon).", "r²SCAN single point with band energies (21 atoms, 3×3×3 k-mesh, bands at 9 k-points, spin-polarised): 61 s on 4 vCPUs (Intel Xeon).", "r²SCAN+SOC single point with band energies, 2 runs (21 atoms, 3×3×3 k-mesh): 12 s (bands at 9 k-points) and 22 s (with a search for the band edges over many further k-points) on 16 vCPUs.", "Together these used 82 vCPU-minutes."]}}